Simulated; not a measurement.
{"formula": "FeCuZn4", "space_group": "Cmmm", "property": "relaxed structure and formation energy", "method": {"name": "r²SCAN", "program": "dft", "known_error": "On magnetic metals in our tests, it missed measured formation enthalpies by 0.08 eV per atom and volumes by 2% on average. Its competing phases and elements may have used any of our builds. Put on one zero, their energies agreed within 0.13 meV per atom in nine of ten, but about one magnetic run in fifty ended in another state."}, "notes": ["A learned potential took the relaxation's first steps, and DFT finished it. No distortion of lower symmetry was looked for, except any that an order of spins or orbitals brings, so the crystal may be unstable against one.", "The hull is built from a list of measured and predicted phases of these elements, in the same method. Most of those were relaxed by a learned potential and then loosely by DFT, which in a few left the potential's cell as it was.", "In our tests the cohesive energies of 22 transition metals missed by 0.4 eV per atom on average, and a compound carries its elements' errors in proportion.", "The states at the Fermi level are averaged over about 0.1 eV.", "A label such as Zn1 counts that element's sites, in the structure's order.", "The formation energy is relative to ferromagnetic bcc Fe, fcc Cu and hcp Zn.", "Our list of phases has no other structure of this formula, so none was compared.", "r²SCAN puts the magnetic metals Cr, Fe and Co too low in energy beside many of their compounds, so one that has been made can seem unstable, most of all where that element is among its competing phases. In our tests, the formation energies of CoSb, Co₂P, Zr₂Co, HfCo₂, FeGe, FeSi and Cr₃Si lay about 0.1 to 0.2 eV per atom above measured ones, but those of Pt's alloys with Cr or Fe (CrPt₃, FePt, FePt₃ and Fe₃Pt) lay about as far below.", "r²SCAN can give a metal moments that are too large, or that the real one lacks, and can choose the wrong order."], "structure": {"cell": {"a": 3.815, "b": 10.714, "c": 3.836}, "sites": [["Fe", "2a", 0, 0, 0], ["Cu", "2c", 0.5, 0, 0.5], ["Zn", "4i", 0, 0.3363, 0], ["Zn", "4j", 0, 0.1573, 0.5]], "relaxed_in": "r²SCAN", "before_relaxation": {"source": "a calculated one from the Alexandria database", "space_group": "Cmmm", "cell": {"a": 3.892, "b": 10.629, "c": 3.92}, "sites": [["Fe", "2a", 0, 0, 0], ["Cu", "2c", 0.5, 0, 0.5], ["Zn", "4i", 0, 0.3374, 0], ["Zn", "4j", 0, 0.1556, 0.5]]}}, "values": {"formation_energy_eV_per_atom": 0.0, "energy_above_hull_meV_per_atom": 73, "cohesive_energy_eV_per_atom": 2.41, "band_gap_eV": 0.0, "states_at_fermi_level_per_eV_per_atom": 0.3, "unenhanced_sommerfeld_coefficient_mJ_per_K2_per_mol_of_atoms": 0.71, "density_g_per_cm3": 8.07, "volume_Å3_per_atom": 13.07, "magnetic_order": "ferromagnetic", "kind_of_order_is_decided_in_this_method": true, "net_moment_μB_per_formula_unit": 2.4, "dimensions_of_bonding": 3, "is_polar": false, "nearest_neighbours_Å": {"Cu–Zn": 2.55, "Fe–Zn": 2.55}, "neighbours": {"Fe": "8 Zn (4 at 2.55 and 4 at 2.59 Å) and 4 Cu at 2.71 Å [cuboctahedron]", "Cu": "8 Zn (4 at 2.55 and 4 at 2.60 Å) and 4 Fe at 2.71 Å [cuboctahedron]", "Zn1": "2 Fe at 2.59 Å, 2 Cu at 2.60 Å and 8 Zn (2 at 2.66 and 6 at 2.71 Å) [cuboctahedron]", "Zn2": "2 Cu at 2.55 Å, 2 Fe at 2.55 Å and 8 Zn (6 at 2.71 and 2 at 2.75 Å) [cuboctahedron]"}, "shortest_distances_of_other_pairs_Å": {"Fe–Fe": 3.82, "Cu–Cu": 3.82}, "lowest_mixture_of_other_formulas": [{"formula": "Cu17Zn35", "space_group": "P1", "share_of_atoms": 0.51, "formation_energy_eV_per_atom": -0.115, "structure_is_from": "the Materials Project"}, {"formula": "Fe4Zn9", "space_group": "I-43m", "share_of_atoms": 0.467, "formation_energy_eV_per_atom": -0.031, "structure_is_from": "the Materials Project"}, {"formula": "Fe", "share_of_atoms": 0.023}], "energy_above_that_mixture_meV_per_atom": 73}, "run_times": {"relaxation_and_ground_state": ["The learned potential PET-OMat, first guess at the structure, which DFT may not use (6 atoms): 10 s on 4 vCPUs (AMD EPYC).", "r²SCAN single point, 5 runs (6 atoms): from 6 s (560 k-points, light settings) to 22 s (1,200 k-points, spin-polarised) on 4 vCPUs (AMD EPYC), summing to 56 s.", "r²SCAN single point, 10 runs (spin-polarised): from 8 s (12 atoms, 288 k-points, light settings) to 42 s (24 atoms, 320 k-points) on 16 vCPUs (AMD EPYC), summing to 2.8 min.", "r²SCAN relaxation, 8 runs (spin-polarised): from 10 s (6 atoms, 1,200 k-points, 4 steps) to 39 s (12 atoms, 600 k-points, 5 steps) on 16 vCPUs (AMD EPYC), summing to 3.0 min.", "r²SCAN single point with band energies (6 atoms, 1,280 k-points, bands at 436 k-points, spin-polarised): 13 s on 16 vCPUs (AMD EPYC).", "Together these used 1.7 vCPU-hours."]}}